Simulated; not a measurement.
{"formula": "BaRuO5", "space_group": "R-3c", "property": "infrared spectrum", "method": {"name": "r²SCAN, from the harmonic vibrations at Γ and the Born charges", "program": "dft", "known_error": "In our tests of r²SCAN on 200 measured infrared and Raman lines of 41 crystals, half of the frequencies were within 1.6% and nine in ten within 7%, soft ones worst, but no intensity was compared with a measurement."}, "notes": ["By symmetry, the optical modes are 9A1g + 20Eg, seen in Raman spectra alone; 11A2u + 21Eu, seen in infrared spectra alone; and 10A1u + 11A2g, seen in neither.", "Only a few kinds of bond are examined in naming a mode's motion, so it may also stretch others.", "The lines are at their harmonic, transverse frequencies. Stability away from Γ wasn't calculated. Intensities are areas, averaged over directions and for a mole of the formula as it's written. A relative one has the largest as 100, and is null where symmetry forbids the line. Brackets give the direction of the field that is absorbed. Only the main shares of the kinetic energy are given.", "The remaining notes are on the crystal's structure and ground state.", "The gap in r²SCAN is typically 20 to 30% too narrow, by our tests."], "structure": {"cell": {"a": 9.617, "c": 26.03}, "sites": [["Ba", "6b", 0, 0, 0], ["Ba", "12c", 0, 0, 0.1633], ["Ru", "18e", 0.355, 0, 0.25], ["O", "18e", 0.1723, 0, 0.25], ["O", "36f", 0.0036, 0.4444, 0.3092], ["O", "36f", 0.0843, 0.2016, 0.9173]], "relaxed_in": "r²SCAN", "starting_structure": "a calculated one from the Materials Project"}, "values": {"infrared_active_lines": 32, "strongest_line_cm-1": 721, "its_intensity_km_per_mol": 1812, "total_intensity_km_per_mol": 4235, "highest_polar_longitudinal_frequency_cm-1": 833, "lines": [{"frequency_cm-1": 44, "symmetry": "Eg", "relative_intensity": null, "raman_active": true, "kinetic_energy": "Ba 59%, Ru 24%, O 17%"}, {"frequency_cm-1": 50, "symmetry": "Eu (⊥ c)", "relative_intensity": 0, "raman_active": false, "kinetic_energy": "Ba 69%, Ru 19%"}, {"frequency_cm-1": 59, "symmetry": "A1g", "relative_intensity": null, "raman_active": true, "kinetic_energy": "Ru 37%, Ba 33%, O 30%", "motion": "shifts RuO₅ groups"}, {"frequency_cm-1": 59, "symmetry": "A2g", "relative_intensity": null, "raman_active": false, "kinetic_energy": "Ba 47%, O 36%, Ru 17%"}, {"frequency_cm-1": 69, "symmetry": "Eu (⊥ c)", "relative_intensity": 0, "raman_active": false, "kinetic_energy": "Ba 96%"}, {"frequency_cm-1": 69, "symmetry": "Eg", "relative_intensity": null, "raman_active": true, "kinetic_energy": "Ba 47%, O 28%, Ru 24%"}, {"frequency_cm-1": 71, "symmetry": "A2u (∥ c)", "relative_intensity": 0, "raman_active": false, "kinetic_energy": "Ru 45%, O 30%, Ba 25%", "motion": "shifts RuO₅ groups"}, {"frequency_cm-1": 72, "symmetry": "A1u", "relative_intensity": null, "raman_active": false, "kinetic_energy": "Ba 71%, O 19%"}, {"frequency_cm-1": 76, "symmetry": "Eu (⊥ c)", "relative_intensity": 0, "raman_active": false, "kinetic_energy": "Ba 65%, O 22%"}, {"frequency_cm-1": 89, "symmetry": "Eg", "relative_intensity": null, "raman_active": true, "kinetic_energy": "Ru 53%, O 37%", "motion": "shifts RuO₅ groups"}, {"frequency_cm-1": 93, "symmetry": "Eu (⊥ c)", "relative_intensity": 0, "raman_active": false, "kinetic_energy": "Ru 43%, O 38%, Ba 19%", "motion": "shifts RuO₅ groups"}, {"frequency_cm-1": 95, "symmetry": "Eg", "relative_intensity": null, "raman_active": true, "kinetic_energy": "Ru 37%, O 34%, Ba 29%", "motion": "shifts RuO₅ groups"}, {"frequency_cm-1": 96, "symmetry": "A2g", "relative_intensity": null, "raman_active": false, "kinetic_energy": "Ru 53%, O 45%", "motion": "shifts RuO₅ groups"}, {"frequency_cm-1": 103, "symmetry": "Eu (⊥ c)", "relative_intensity": 8, "raman_active": false, "kinetic_energy": "Ba 49%, O 30%, Ru 21%"}, {"frequency_cm-1": 104, "symmetry": "A2g", "relative_intensity": null, "raman_active": false, "kinetic_energy": "Ru 36%, O 34%, Ba 30%", "motion": "shifts RuO₅ groups"}, {"frequency_cm-1": 107, "symmetry": "Eg", "relative_intensity": null, "raman_active": true, "kinetic_energy": "Ba 34%, Ru 34%, O 32%", "motion": "shifts RuO₅ groups"}, {"frequency_cm-1": 107, "symmetry": "A2u (∥ c)", "relative_intensity": 0, "raman_active": false, "kinetic_energy": "Ba 54%, O 34%"}, {"frequency_cm-1": 108, "symmetry": "A1u", "relative_intensity": null, "raman_active": false, "kinetic_energy": "Ru 44%, O 42%", "motion": "shifts RuO₅ groups"}, {"frequency_cm-1": 110, "symmetry": "Eu (⊥ c)", "relative_intensity": 3, "raman_active": false, "kinetic_energy": "O 40%, Ru 34%, Ba 26%"}, {"frequency_cm-1": 114, "symmetry": "A1g", "relative_intensity": null, "raman_active": true, "kinetic_energy": "Ba 58%, O 26%, Ru 16%"}, {"frequency_cm-1": 122, "symmetry": "A2u (∥ c)", "relative_intensity": 2, "raman_active": false, "kinetic_energy": "Ba 45%, O 32%, Ru 23%"}, {"frequency_cm-1": 124, "symmetry": "Eu (⊥ c)", "relative_intensity": 0, "raman_active": false, "kinetic_energy": "O 77%", "motion": "turns RuO₅ groups"}, {"frequency_cm-1": 127, "symmetry": "A1u", "relative_intensity": null, "raman_active": false, "kinetic_energy": "Ba 79%, O 16%"}, {"frequency_cm-1": 133, "symmetry": "Eg", "relative_intensity": null, "raman_active": true, "kinetic_energy": "O 92%", "motion": "turns RuO₅ groups"}, {"frequency_cm-1": 134, "symmetry": "A2g", "relative_intensity": null, "raman_active": false, "kinetic_energy": "O 69%, Ru 18%", "motion": "turns RuO₅ groups"}, {"frequency_cm-1": 139, "symmetry": "Eu (⊥ c)", "relative_intensity": 4, "raman_active": false, "kinetic_energy": "O 90%", "motion": "turns RuO₅ groups"}, {"frequency_cm-1": 143, "symmetry": "Eg", "relative_intensity": null, "raman_active": true, "kinetic_energy": "O 89%", "motion": "turns RuO₅ groups"}, {"frequency_cm-1": 150, "symmetry": "A2u (∥ c)", "relative_intensity": 3, "raman_active": false, "kinetic_energy": "O 79%", "motion": "turns RuO₅ groups"}, {"frequency_cm-1": 151, "symmetry": "Eg", "relative_intensity": null, "raman_active": true, "kinetic_energy": "O 93%", "motion": "bends RuO₅ groups"}, {"frequency_cm-1": 151, "symmetry": "Eu (⊥ c)", "relative_intensity": 1, "raman_active": false, "kinetic_energy": "O 87%"}, {"frequency_cm-1": 161, "symmetry": "A2u (∥ c)", "relative_intensity": 0, "raman_active": false, "kinetic_energy": "O 84%", "motion": "turns RuO₅ groups"}, {"frequency_cm-1": 163, "symmetry": "A2g", "relative_intensity": null, "raman_active": false, "kinetic_energy": "O 96%", "motion": "turns RuO₅ groups"}, {"frequency_cm-1": 181, "symmetry": "A1g", "relative_intensity": null, "raman_active": true, "kinetic_energy": "O 94%", "motion": "turns RuO₅ groups"}, {"frequency_cm-1": 185, "symmetry": "Eu (⊥ c)", "relative_intensity": 0, "raman_active": false, "kinetic_energy": "O 98%", "motion": "turns RuO₅ groups"}, {"frequency_cm-1": 187, "symmetry": "A1u", "relative_intensity": null, "raman_active": false, "kinetic_energy": "O 77%, Ba 23%", "motion": "turns RuO₅ groups"}, {"frequency_cm-1": 194, "symmetry": "Eg", "relative_intensity": null, "raman_active": true, "kinetic_energy": "O 98%", "motion": "turns RuO₅ groups"}, {"frequency_cm-1": 202, "symmetry": "A1g", "relative_intensity": null, "raman_active": true, "kinetic_energy": "O 90%", "motion": "bends RuO₅ groups"}, {"frequency_cm-1": 209, "symmetry": "Eu (⊥ c)", "relative_intensity": 0, "raman_active": false, "kinetic_energy": "O 97%", "motion": "bends RuO₅ groups"}, {"frequency_cm-1": 215, "symmetry": "Eg", "relative_intensity": null, "raman_active": true, "kinetic_energy": "O 100%", "motion": "bends RuO₅ groups"}, {"frequency_cm-1": 228, "symmetry": "A1u", "relative_intensity": null, "raman_active": false, "kinetic_energy": "O 84%", "motion": "bends RuO₅ groups"}, {"frequency_cm-1": 240, "symmetry": "A2g", "relative_intensity": null, "raman_active": false, "kinetic_energy": "O 92%", "motion": "bends RuO₅ groups"}, {"frequency_cm-1": 255, "symmetry": "A2u (∥ c)", "relative_intensity": 4, "raman_active": false, "kinetic_energy": "O 97%", "motion": "bends RuO₅ groups"}, {"frequency_cm-1": 350, "symmetry": "Eu (⊥ c)", "relative_intensity": 8, "raman_active": false, "kinetic_energy": "O 76%, Ru 24%", "motion": "bends RuO₅ groups"}, {"frequency_cm-1": 354, "symmetry": "A1u", "relative_intensity": null, "raman_active": false, "kinetic_energy": "O 79%, Ru 21%", "motion": "bends RuO₅ groups"}, {"frequency_cm-1": 354, "symmetry": "A2u (∥ c)", "relative_intensity": 13, "raman_active": false, "kinetic_energy": "O 78%, Ru 21%", "motion": "bends RuO₅ groups"}, {"frequency_cm-1": 355, "symmetry": "Eg", "relative_intensity": null, "raman_active": true, "kinetic_energy": "O 77%, Ru 23%", "motion": "bends RuO₅ groups"}, {"frequency_cm-1": 357, "symmetry": "A1g", "relative_intensity": null, "raman_active": true, "kinetic_energy": "O 77%, Ru 23%", "motion": "bends RuO₅ groups"}, {"frequency_cm-1": 358, "symmetry": "Eu (⊥ c)", "relative_intensity": 0, "raman_active": false, "kinetic_energy": "O 81%, Ru 19%", "motion": "bends RuO₅ groups"}, {"frequency_cm-1": 362, "symmetry": "Eg", "relative_intensity": null, "raman_active": true, "kinetic_energy": "O 80%, Ru 20%", "motion": "bends RuO₅ groups"}, {"frequency_cm-1": 389, "symmetry": "A2g", "relative_intensity": null, "raman_active": false, "kinetic_energy": "O 87%", "motion": "bends RuO₅ groups"}, {"frequency_cm-1": 434, "symmetry": "Eu (⊥ c)", "relative_intensity": 10, "raman_active": false, "kinetic_energy": "O 76%, Ru 24%", "motion": "bends RuO₅ groups"}, {"frequency_cm-1": 435, "symmetry": "A2u (∥ c)", "relative_intensity": 0, "raman_active": false, "kinetic_energy": "O 81%, Ru 18%", "motion": "bends RuO₅ groups"}, {"frequency_cm-1": 436, "symmetry": "Eg", "relative_intensity": null, "raman_active": true, "kinetic_energy": "O 77%, Ru 23%", "motion": "bends RuO₅ groups"}, {"frequency_cm-1": 438, "symmetry": "A2g", "relative_intensity": null, "raman_active": false, "kinetic_energy": "O 85%", "motion": "bends RuO₅ groups"}, {"frequency_cm-1": 451, "symmetry": "Eu (⊥ c)", "relative_intensity": 5, "raman_active": false, "kinetic_energy": "O 98%", "motion": "bends RuO₅ groups"}, {"frequency_cm-1": 451, "symmetry": "Eg", "relative_intensity": null, "raman_active": true, "kinetic_energy": "O 98%", "motion": "bends RuO₅ groups"}, {"frequency_cm-1": 460, "symmetry": "A2u (∥ c)", "relative_intensity": 0, "raman_active": false, "kinetic_energy": "O 95%", "motion": "bends RuO₅ groups"}, {"frequency_cm-1": 468, "symmetry": "A2g", "relative_intensity": null, "raman_active": false, "kinetic_energy": "O 94%", "motion": "bends RuO₅ groups"}, {"frequency_cm-1": 488, "symmetry": "Eu (⊥ c)", "relative_intensity": 0, "raman_active": false, "kinetic_energy": "O 100%", "motion": "bends RuO₅ groups"}, {"frequency_cm-1": 488, "symmetry": "Eg", "relative_intensity": null, "raman_active": true, "kinetic_energy": "O 100%", "motion": "bends RuO₅ groups"}, {"frequency_cm-1": 494, "symmetry": "A1u", "relative_intensity": null, "raman_active": false, "kinetic_energy": "O 100%", "motion": "bends RuO₅ groups"}, {"frequency_cm-1": 504, "symmetry": "A1g", "relative_intensity": null, "raman_active": true, "kinetic_energy": "O 100%", "motion": "bends RuO₅ groups"}, {"frequency_cm-1": 659, "symmetry": "Eu (⊥ c)", "relative_intensity": 0, "raman_active": false, "kinetic_energy": "O 100%", "motion": "stretches Ru–O antisymmetrically"}, {"frequency_cm-1": 660, "symmetry": "Eg", "relative_intensity": null, "raman_active": true, "kinetic_energy": "O 100%", "motion": "stretches Ru–O antisymmetrically"}, {"frequency_cm-1": 675, "symmetry": "A1g", "relative_intensity": null, "raman_active": true, "kinetic_energy": "O 100%", "motion": "stretches Ru–O antisymmetrically"}, {"frequency_cm-1": 677, "symmetry": "A1u", "relative_intensity": null, "raman_active": false, "kinetic_energy": "O 100%", "motion": "stretches Ru–O antisymmetrically"}, {"frequency_cm-1": 721, "symmetry": "Eu (⊥ c)", "relative_intensity": 100, "raman_active": false, "kinetic_energy": "O 82%, Ru 18%", "motion": "stretches Ru–O antisymmetrically"}, {"frequency_cm-1": 724, "symmetry": "Eg", "relative_intensity": null, "raman_active": true, "kinetic_energy": "O 82%, Ru 18%", "motion": "stretches Ru–O antisymmetrically"}, {"frequency_cm-1": 749, "symmetry": "A2u (∥ c)", "relative_intensity": 11, "raman_active": false, "kinetic_energy": "O 81%, Ru 19%", "motion": "stretches Ru–O antisymmetrically"}, {"frequency_cm-1": 773, "symmetry": "A2g", "relative_intensity": null, "raman_active": false, "kinetic_energy": "O 80%, Ru 20%", "motion": "stretches Ru–O antisymmetrically"}, {"frequency_cm-1": 774, "symmetry": "Eg", "relative_intensity": null, "raman_active": true, "kinetic_energy": "O 83%, Ru 17%", "motion": "stretches Ru–O antisymmetrically"}, {"frequency_cm-1": 782, "symmetry": "Eu (⊥ c)", "relative_intensity": 27, "raman_active": false, "kinetic_energy": "O 83%, Ru 17%", "motion": "stretches Ru–O antisymmetrically"}, {"frequency_cm-1": 786, "symmetry": "A2u (∥ c)", "relative_intensity": 26, "raman_active": false, "kinetic_energy": "O 83%, Ru 17%", "motion": "stretches Ru–O antisymmetrically"}, {"frequency_cm-1": 789, "symmetry": "Eg", "relative_intensity": null, "raman_active": true, "kinetic_energy": "O 83%, Ru 17%", "motion": "stretches Ru–O antisymmetrically"}, {"frequency_cm-1": 800, "symmetry": "Eu (⊥ c)", "relative_intensity": 4, "raman_active": false, "kinetic_energy": "O 83%, Ru 17%", "motion": "stretches Ru–O antisymmetrically"}, {"frequency_cm-1": 806, "symmetry": "A1g", "relative_intensity": null, "raman_active": true, "kinetic_energy": "O 85%, Ru 15%", "motion": "stretches Ru–O antisymmetrically"}, {"frequency_cm-1": 828, "symmetry": "A1u", "relative_intensity": null, "raman_active": false, "kinetic_energy": "O 88%", "motion": "stretches Ru–O"}, {"frequency_cm-1": 829, "symmetry": "A2g", "relative_intensity": null, "raman_active": false, "kinetic_energy": "O 82%, Ru 18%", "motion": "stretches Ru–O antisymmetrically"}, {"frequency_cm-1": 832, "symmetry": "Eu (⊥ c)", "relative_intensity": 0, "raman_active": false, "kinetic_energy": "O 100%", "motion": "stretches Ru–O symmetrically"}, {"frequency_cm-1": 833, "symmetry": "Eg", "relative_intensity": null, "raman_active": true, "kinetic_energy": "O 100%", "motion": "stretches Ru–O symmetrically"}, {"frequency_cm-1": 837, "symmetry": "A1g", "relative_intensity": null, "raman_active": true, "kinetic_energy": "O 99%", "motion": "stretches Ru–O symmetrically"}, {"frequency_cm-1": 838, "symmetry": "A1u", "relative_intensity": null, "raman_active": false, "kinetic_energy": "O 95%", "motion": "stretches Ru–O"}]}, "ground_state": {"method": "r²SCAN", "program": "dft", "energy_above_hull_meV_per_atom": 126, "magnetic_order": "none"}, "notes_on_the_results": {"notes": ["The Born charges, as means over directions and each element's atoms, are 2.98 for Ba, 5.00 for Ru and −1.60 for O. A line's dipole needn't follow from the mean Born charges, since their principal values run from −3.62 to −0.40 for O."]}, "run_times": {"this_property": ["r²SCAN DFPT Γ-point phonons, permittivity and Born charges with their ground state (42 atoms, 50 k-points, further k-points of its own for the field's response): 4.5 min on 16 vCPUs (AMD EPYC)."]}}